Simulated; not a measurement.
{"formula": "K(HF)(H2PO4)", "space_group": "P2_1/c", "property": "spin–orbit splittings at the band edges", "method": {"name": "r²SCAN with spin–orbit coupling", "program": "dft", "known_error": "In our tests on 11 semiconductors with no atom heavier than tellurium, r²SCAN's split-off energies were typically 5% under the measured ones (in Carrier and Wei, arXiv:cond-mat/0403409), while its gaps are usually too narrow, and its spin splittings have had only one test against measurement (Sakano et al., arXiv:1205.3005)."}, "notes": ["The bands, and so the gap, were made self-consistent with spin–orbit coupling, with no atom moved.", "The crystal has an inversion, which with time reversal keeps every level twofold, so no band's spins are split.", "Coordinates of k are in the reciprocal axes of the conventional cell.", "The remaining notes are on the crystal's structure and ground state.", "The gap in r²SCAN is typically 20 to 30% too narrow, by our tests."], "structure": {"cell": {"a": 6.418, "b": 7.573, "c": 9.455, "beta": 101.02}, "sites": [["K", "4e", 0.1519, 0.2263, 0.0474], ["H", "4e", 0.1066, 0.5218, 0.2365], ["H", "4e", 0.3721, 0.6724, 0.4647], ["H", "4e", 0.398, -0.0154, 0.3394], ["P", "4e", 0.3844, 0.7056, 0.1709], ["O", "4e", 0.2009, 0.578, 0.1294], ["O", "4e", 0.3601, 0.6326, 0.564], ["O", "4e", 0.4012, 0.1173, 0.3507], ["O", "4e", 0.4085, 0.7207, 0.8218], ["F", "4e", 0.0351, 0.0286, 0.8164]], "relaxed_in": "r²SCAN", "starting_structure": "a measured one from the Crystallography Open Database"}, "values": {"r²SCAN_gap_without_the_coupling_eV": 6.62, "r²SCAN_gap_with_the_coupling_eV": 6.62, "valence_top_at": "near k = (0.04, 0, −0.25)", "conduction_bottom_at": "Γ", "valence_spin_splitting_meV": 0, "valence_spin_splitting_coefficient_α_eV_Å": 0, "conduction_spin_splitting_meV": 0, "conduction_spin_splitting_coefficient_α_eV_Å": 0}, "ground_state": {"method": "r²SCAN", "program": "dft", "energy_above_hull_meV_per_atom": 0, "magnetic_order": "none"}, "notes_on_the_results": {"notes": ["Without the coupling, neither edge is a threefold level that lies clear of the other bands, so no split-off energy is given."]}, "run_times": {"this_property": ["r²SCAN+SOC single point with band energies (40 atoms, 24 k-points, with a search for the band edges over many further k-points): 21 s on 16 vCPUs (AMD EPYC)."]}}